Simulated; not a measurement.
{"formula": "SrTe3O8", "space_group": "C2/c", "property": "refractive index and optical absorption", "method": {"name": "r²SCAN by independent particles, moved to HSE06's gap, without excitons, local fields, phonons or spin–orbit coupling", "program": "dft", "known_error": "In our tests on 54 crystals with direct gaps over 1.2 eV, it missed the refractive index measured below the gap by 3% on average, while Abbe numbers were about a quarter too high, and absorption near the edge was often only half the measured."}, "notes": ["If p, d or f levels of Te form a band edge, spin–orbit coupling mixes them, which can brighten a weak or forbidden transition, though not one that parity forbids, and can shrink the spread between polarisations.", "The onsets share the error of HSE06's gap. In our tests on 150 semiconductors to which it gave 1 to 4 eV, HSE06 missed the measured gap by 0.3 eV on average, and was up to about 1 eV too narrow in ionic ones.", "Coordinates of k are in the reciprocal axes of the conventional cell.", "The remaining notes are on the crystal's structure and ground state.", "The gap in r²SCAN is typically 20 to 30% too narrow, by our tests."], "structure": {"cell": {"a": 12.897, "b": 5.966, "c": 10.019, "beta": 115.41}, "sites": [["Sr", "4e", 0, 0.4393, 0.25], ["Te", "4a", 0, 0, 0], ["Te", "8f", 0.2117, 0.0932, 0.857], ["O", "8f", 0.0826, 0.2078, 0.6623], ["O", "8f", 0.0938, 0.2336, 0.1112], ["O", "8f", 0.1043, 0.078, 0.4062], ["O", "8f", 0.1891, 0.3905, 0.9098]], "relaxed_in": "r²SCAN", "starting_structure": "a guess, made by putting other elements into another crystal's structure, and relaxing or resizing it with learned potentials"}, "values": {"refractive_index_at_long_wavelengths": 2.04, "electronic_permittivity": 4.15, "refractive_index_at_589_nm": 2.1, "refractive_index_at_589_nm_by_polarisation": {"along b": 2.04, "at 29° from c": 2.05, "at 55° from a": 2.2}, "birefringence_at_long_wavelengths": 0.137, "birefringence_at_589_nm": 0.158, "abbe_number": 24, "onset_of_direct_absorption_at_1_per_μm_eV": 4.07, "onset_above_band_gap_eV": 0.21, "onset_of_direct_absorption_at_10_per_μm_eV": 4.39, "direct_absorption_at_589_nm_per_μm": 0, "efficiency_of_an_ideal_solar_cell_0.5_μm_thick_by_direct_absorption_percent": 0.0}, "ground_state": {"method": "r²SCAN", "program": "dft", "energy_above_hull_meV_per_atom": 0, "magnetic_order": "none"}, "notes_on_the_results": {"notes": ["Every transition is moved up by 0.80 eV, which makes the least direct gap 3.91 eV, as in HSE06. The band gap in HSE06 is 3.86 eV, and without phonons nothing is absorbed between the two.", "The transition across r²SCAN's least direct gap, at the zone-boundary point k = (1, 0, 0), is forbidden or nearly so: its Kane energy 2|p|²/m is under 0.01 eV. The first transition at that point whose mean Kane energy is 1 eV or more lies 0.19 eV higher.", "Some polarisation reaches 1 per μm at 3.99 eV, and at 4.24 eV all of them do, a spread of 0.24 eV. The first polarisation lies nearly perpendicular to the bc plane and the last along b, 90° apart.", "Up to 11 eV, the mean ε₂, smoothed by 0.1 eV, has a peak of 5.0 at 7.6 eV."]}, "run_times": {"this_property": ["HSE06 single point with band energies (24 atoms, 24 k-points, bands at 5 k-points): 27 s on 16 vCPUs (AMD EPYC).", "r²SCAN single point with independent-particle optics (24 atoms, 60 k-points, 190 bands, k·p interpolation between the k-points): 2.1 min on 4 vCPUs (AMD EPYC).", "r²SCAN single point with independent-particle optics (24 atoms, 60 k-points, 1 k-point for the optics, 49 empty bands): 40 s on 4 vCPUs (AMD EPYC).", "Together these used 18 vCPU-minutes."]}}